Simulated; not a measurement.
{"material": "amorphous Zr₀.₈Dy₀.₂O₁.₉ on InGaAs₂", "family": "amorphous insulators on silicon, germanium and other cubic channels", "design": {"channel": "InGaAs2", "host": "Zr", "guest": "Dy", "share": 0.2, "nitrogen": 0}, "what": "one periodic stack of amorphous Zr₀.₈Dy₀.₂O₁.₉ and InGaAs₂(001), with two interfaces", "formula": "Dy10Ga24In24Zr40As40O107", "method": "A stack is periodic, with two abrupt interfaces on InGaAs₂(001), and has no native oxide, interlayer or hydrogen. No fixed charge is added. Both of the channel's faces end in Ga and In. The insulator has just enough extra anions to take the electrons of the faces' cut bonds. The channel is an unstrained, ordered cell of eight atoms, and not a random alloy. The insulator was melted and quenched between the faces by the learned potential PET-MAD, with every mass set to 25 u, under restraints that keep the channel whole, its back bonds free of anions, the anions apart and the film unpolarised. Then r²SCAN relaxed it for up to about eight steps at one k-point, with the channel's inner planes held, and lined up the two sides by the potentials at their atoms. The insulator's edges are medians over 3 cells of the glass alone, which PET-MAD quenched and r²SCAN relaxed. They are from PBE0 with 1/ε∞ of exact exchange, in one snapshot of PET-MAD's zero-point and 300 K vibrations. The channel's edges are HSE06's at r²SCAN's lattice, with the valence edge raised as spin–orbit coupling raises r²SCAN's. The code is our DFT code, but for the channel's lattice and spin–orbit shift and the glass's ε∞, which are VASP's. VASP is version 6.6.1, in our patched build r9 for the channel, and its unpatched build for the permittivity. Stacks and cells of the glass are tested by their structures, with limits of our own, and those that fail are left out of the means. A stack fails if no chain of bonds leads through its insulator, if it holds a molecule of N₂, or if it partly crystallised. A cell of the glass fails for either of the last two reasons, and also counts as partly crystallised if neighbouring cations' bond-order vectors q₆ overlap by over 0.5 on average. One with a bond between two anions is also run in r²SCAN on 2×2×2 k-points, and fails unless it has a gap of at least 0.5 eV there. Any that fail several tests are counted under only one. The method's own check against measurements was made without these tests.", "check_against_measurements": {"summary": "This method failed its check, against internal photoemission from one group on 12 channels and photoemission from seven groups on silicon. Between channels, a change in the insulator's conduction edge over the channel's valence edge was 0.68 eV off (root mean square), where 0.5 was allowed and predicting no change gives 0.70. A change of insulator was 0.69 eV off for electrons, against 0.64, and 0.87 for holes, against 0.92. Without silica, both were about twice as far off as predicting no change. Against internal photoemission, the conduction edges of insulators other than silica lay 0.5 eV too low on silicon, on average, and 0.5 eV too high on germanium. Barriers for holes were 0.7 eV too high on average, and Al₂O₃'s and HfO₂'s on silicon 0.9 to 2.3 eV too high. Nine of the alloy channels weren't compared, SiGe among them. The channel's gap, which the barrier for electrons subtracts, is unchecked, as are the density, the permittivity and the bonds.", "properties": {}}, "known_limit": "Where our DFT code holds a lanthanide's 4f shell in the core, it uses pslibrary's PAW files with an added f projector. That projector was set by agreement with VASP, so a repeat in VASP isn't wholly independent.", "caveats": ["The potential feels no long-range field, and it sets where the ions near the interface end up, and so the interface's dipole. Melting eight pairs again in r²SCAN moved their mean barriers by up to 0.7 eV, and the standard errors leave that out.", "A stack has a gap if r²SCAN gives it over 0.3 eV at its one k-point. The others are averaged in, and the mean is unsound if they are the majority.", "The learned potential treated Dy as Y. DFT has Dy with its 4f shell in the core, so the edges leave out any 4f levels.", "By our own rule, a cell is partly crystallised if its cations' strongest Bragg peak is over half a perfect crystal's. Glassy ones have 0.15 to 0.4 of it, and some lie between.", "The hybrid's gaps of these glasses can miss those of real films by about 2 eV either way. Silica's is 9.9 eV against a measured 8.9 (Afanas'ev and Stesmans, 2000)."], "this_stack": {"electron_barrier_ev": 2.28, "hole_barrier_ev": 2.42, "r2scan_gap_at_one_k_point_ev": 1.473}, "mean_of_all_stacks": {"electron_barrier_ev": 2.265, "hole_barrier_ev": 2.423, "percent_with_a_gap": 100.0}, "stacks_in_the_mean": "10 of 10", "partly_crystallised": false, "strongest_bragg_peak_of_the_cations": 0.227, "mean_atom_of_the_channel_faces": {"bonds_to_insulator_anions": 2.188, "bonds_to_insulator_cations": 0.0, "bonds_along_the_face": 0.0, "share_with_under_four_bonds": 0.0}, "largest_force_left_ev_angstrom": 0.075, "quench_ps": 13.8, "structure_from_learned_potential": {"lattice_angstrom": [[11.782, 0.0, 0.0], [0.0, 11.782, 0.0], [0.0, 0.0, 32.129]], "sites_fractional": [["Ga", 0.0286, 0.0177, 0.4617], ["In", 0.2536, 0.3263, 0.4759], ["Ga", 0.976, 0.52, 0.4549], ["In", 0.3, 0.7894, 0.4656], ["Ga", 0.4792, 0.0369, 0.4532], ["In", 0.7933, 0.2791, 0.4671], ["Ga", 0.5079, 0.5099, 0.4464], ["In", 0.7112, 0.7233, 0.4575], ["As", 0.1116, 0.3914, 0.4173], ["As", 0.3669, 0.1634, 0.4114], ["As", 0.1308, 0.8764, 0.4174], ["As", 0.3841, 0.6412, 0.4102], ["As", 0.6269, 0.3657, 0.4123], ["As", 0.8937, 0.131, 0.4155], ["As", 0.6069, 0.8887, 0.4173], ["As", 0.8664, 0.6368, 0.4075], ["Ga", 0.0046, 0.2525, 0.3678], ["In", 0.2568, 0.0085, 0.3684], ["Ga", 0.0042, 0.7563, 0.368], ["In", 0.2501, 0.5046, 0.3673], ["Ga", 0.5025, 0.2523, 0.3656], ["In", 0.7529, 0.0036, 0.3691], ["Ga", 0.5046, 0.7595, 0.366], ["In", 0.7463, 0.4959, 0.3644], ["As", 0.1151, 0.125, 0.3209], ["As", 0.385, 0.375, 0.3209], ["As", 0.1151, 0.625, 0.3209], ["As", 0.385, 0.875, 0.3209], ["As", 0.6151, 0.125, 0.3209], ["As", 0.885, 0.375, 0.3209], ["As", 0.6151, 0.625, 0.3209], ["As", 0.885, 0.875, 0.3209], ["Ga", 0.0, 0.0, 0.275], ["In", 0.25, 0.25, 0.275], ["Ga", 0.0, 0.5, 0.275], ["In", 0.25, 0.75, 0.275], ["Ga", 0.5, 0.0, 0.275], ["In", 0.75, 0.25, 0.275], ["Ga", 0.5, 0.5, 0.275], ["In", 0.75, 0.75, 0.275], ["As", 0.1151, 0.375, 0.2292], ["As", 0.385, 0.125, 0.2292], ["As", 0.1151, 0.875, 0.2292], ["As", 0.385, 0.625, 0.2292], ["As", 0.6151, 0.375, 0.2292], ["As", 0.885, 0.125, 0.2292], ["As", 0.6151, 0.875, 0.2292], ["As", 0.885, 0.625, 0.2292], ["Ga", 0.0, 0.25, 0.1833], ["In", 0.25, 0.0, 0.1833], ["Ga", 0.0, 0.75, 0.1833], ["In", 0.25, 0.5, 0.1833], ["Ga", 0.5, 0.25, 0.1833], ["In", 0.75, 0.0, 0.1833], ["Ga", 0.5, 0.75, 0.1833], ["In", 0.75, 0.5, 0.1833], ["As", 0.1151, 0.125, 0.1375], ["As", 0.385, 0.375, 0.1375], ["As", 0.1151, 0.625, 0.1375], ["As", 0.385, 0.875, 0.1375], ["As", 0.6151, 0.125, 0.1375], ["As", 0.885, 0.375, 0.1375], ["As", 0.6151, 0.625, 0.1375], ["As", 0.885, 0.875, 0.1375], ["Ga", 0.0022, 0.0011, 0.0934], ["In", 0.2495, 0.2479, 0.0914], ["Ga", 0.9978, 0.5054, 0.0928], ["In", 0.2486, 0.7492, 0.0918], ["Ga", 0.5048, 0.0012, 0.09], ["In", 0.7512, 0.246, 0.0908], ["Ga", 0.5047, 0.5005, 0.0913], ["In", 0.7412, 0.7552, 0.0896], ["As", 0.1122, 0.377, 0.0456], ["As", 0.3913, 0.1303, 0.0452], ["As", 0.1078, 0.873, 0.047], ["As", 0.3962, 0.6369, 0.0465], ["As", 0.6106, 0.3679, 0.0435], ["As", 0.8994, 0.1295, 0.0467], ["As", 0.6112, 0.8822, 0.0372], ["As", 0.8901, 0.6363, 0.0485], ["Ga", 0.995, 0.2683, 0.9954], ["In", 0.2635, 0.9848, 0.0082], ["Ga", 0.9832, 0.7753, 0.9931], ["In", 0.2746, 0.486, 0.011], ["Ga", 0.4779, 0.2659, 0.9937], ["In", 0.7764, 0.9989, 0.9995], ["Ga", 0.4704, 0.7719, 0.9894], ["In", 0.7789, 0.4769, 0.0118], ["O", 0.9336, 0.785, 0.8717], ["O", 0.7257, 0.7978, 0.6316], ["O", 0.0379, 0.6405, 0.4847], ["O", 0.8809, 0.4309, 0.4888], ["Dy", 0.6875, 0.076, 0.7969], ["Zr", 0.9684, 0.9157, 0.908], ["O", 0.8748, 0.0473, 0.8902], ["O", 0.5147, 0.7059, 0.6782], ["Dy", 0.7757, 0.3844, 0.8372], ["O", 0.901, 0.1626, 0.5097], ["O", 0.9575, 0.7392, 0.6423], ["O", 0.5109, 0.02, 0.771], ["O", 0.5719, 0.8626, 0.8236], ["O", 0.3709, 0.3714, 0.9752], ["O", 0.0154, 0.5264, 0.815], ["Zr", 0.3728, 0.6121, 0.6635], ["O", 0.7873, 0.5393, 0.8813], ["O", 0.1833, 0.1594, 0.5723], ["Zr", 0.258, 0.9196, 0.9121], ["O", 0.4169, 0.4201, 0.4825], ["O", 0.104, 0.8323, 0.9485], ["O", 0.9317, 0.3441, 0.5738], ["Zr", 0.7911, 0.4606, 0.5473], ["Zr", 0.3581, 0.4457, 0.9132], ["O", 0.3696, 0.6257, 0.6001], ["Zr", 0.0552, 0.7018, 0.8333], ["O", 0.4574, 0.6641, 0.7926], ["Zr", 0.8178, 0.2308, 0.6174], ["O", 0.0887, 0.524, 0.7298], ["O", 0.8086, 0.05, 0.6449], ["Zr", 0.8606, 0.0168, 0.5449], ["O", 0.7397, 0.1309, 0.5696], ["O", 0.9386, 0.3645, 0.8817], ["O", 0.7137, 0.1206, 0.7305], ["O", 0.8878, 0.8827, 0.9669], ["O", 0.3458, 0.8555, 0.9695], ["O", 0.7693, 0.2477, 0.7905], ["O", 0.6645, 0.7125, 0.7584], ["O", 0.1078, 0.2613, 0.6544], ["O", 0.5774, 0.3816, 0.8291], ["O", 0.3212, 0.1167, 0.8022], ["O", 0.5604, 0.1189, 0.4962], ["Zr", 0.1282, 0.1424, 0.7799], ["O", 0.3817, 0.5868, 0.8799], ["Zr", 0.2584, 0.5338, 0.7559], ["O", 0.9655, 0.118, 0.5889], ["O", 0.7067, 0.9299, 0.539], ["O", 0.3507, 0.8932, 0.7152], ["O", 0.349, 0.2147, 0.5121], ["O", 0.7283, 0.2721, 0.8887], ["O", 0.0538, 0.4971, 0.6479], ["O", 0.2314, 0.4185, 0.81], ["Zr", 0.1012, 0.3977, 0.8513], ["O", 0.684, 0.5937, 0.5625], ["O", 0.6289, 0.3912, 0.7292], ["Dy", 0.3875, 0.3086, 0.807], ["O", 0.5394, 0.436, 0.9178], ["O", 0.5533, 0.1242, 0.8474], ["O", 0.1142, 0.2199, 0.8427], ["Dy", 0.7385, 0.7571, 0.8202], ["O", 0.1156, 0.6793, 0.5661], ["O", 0.1926, 0.3585, 0.9031], ["O", 0.5693, 0.007, 0.6198], ["O", 0.2562, 0.5608, 0.952], ["O", 0.9953, 0.6387, 0.9594], ["O", 0.681, 0.3437, 0.5135], ["Zr", 0.5348, 0.8342, 0.6367], ["Zr", 0.0348, 0.3649, 0.6968], ["O", 0.7997, 0.9244, 0.7957], ["O", 0.7678, 0.5312, 0.7941], ["Zr", 0.1176, 0.1188, 0.6271], ["O", 0.0624, 0.5646, 0.8876], ["O", 0.3638, 0.2394, 0.7406], ["O", 0.0877, 0.8571, 0.8002], ["Zr", 0.2742, 0.05, 0.5282], ["Zr", 0.658, 0.058, 0.6771], ["O", 0.3898, 0.3062, 0.8765], ["O", 0.1066, 0.0041, 0.8901], ["O", 0.544, 0.6898, 0.9502], ["Zr", 0.2629, 0.7582, 0.5782], ["O", 0.4171, 0.279, 0.6396], ["Zr", 0.2281, 0.886, 0.671], ["Zr", 0.7296, 0.763, 0.5687], ["Zr", 0.7625, 0.2901, 0.7285], ["O", 0.2077, 0.9101, 0.556], ["O", 0.5045, 0.4856, 0.6524], ["O", 0.8927, 0.866, 0.5785], ["O", 0.1066, 0.2712, 0.7429], ["O", 0.984, 0.062, 0.7729], ["O", 0.363, 0.8533, 0.6281], ["O", 0.5581, 0.7789, 0.576], ["Dy", 0.447, 0.3606, 0.7024], ["O", 0.5299, 0.2046, 0.9461], ["O", 0.1101, 0.8076, 0.7142], ["O", 0.308, 0.6796, 0.7261], ["Zr", 0.0551, 0.6512, 0.6784], ["Zr", 0.589, 0.0521, 0.5544], ["O", 0.4147, 0.4531, 0.763], ["O", 0.9643, 0.9247, 0.5034], ["O", 0.4999, 0.4272, 0.5605], ["Zr", 0.1802, 0.168, 0.9031], ["Zr", 0.4288, 0.0025, 0.8356], ["O", 0.9131, 0.5863, 0.5591], ["O", 0.8662, 0.8766, 0.7062], ["Zr", 0.0414, 0.228, 0.5388], ["O", 0.0685, 0.9616, 0.6504], ["O", 0.2331, 0.0653, 0.9523], ["Zr", 0.1449, 0.6677, 0.9278], ["O", 0.901, 0.3917, 0.7412], ["Zr", 0.9442, 0.9008, 0.764], ["O", 0.5311, 0.2141, 0.5751], ["Zr", 0.6294, 0.5793, 0.9161], ["Zr", 0.5593, 0.3628, 0.614], ["Zr", 0.9161, 0.5527, 0.7641], ["O", 0.8116, 0.7379, 0.5115], ["O", 0.5853, 0.6114, 0.4817], ["O", 0.1855, 0.7665, 0.8781], ["O", 0.2062, 0.7174, 0.6475], ["O", 0.9187, 0.7233, 0.7895], ["Zr", 0.8649, 0.1983, 0.9167], ["O", 0.3629, 0.9573, 0.4827], ["Zr", 0.3718, 0.0721, 0.7383], ["Dy", 0.5073, 0.821, 0.7539], ["O", 0.6143, 0.8954, 0.6945], ["Dy", 0.5816, 0.5239, 0.7816], ["O", 0.4104, 0.0373, 0.567], ["O", 0.7617, 0.562, 0.9564], ["O", 0.7823, 0.1423, 0.9631], ["O", 0.8959, 0.3782, 0.9702], ["Dy", 0.494, 0.6107, 0.5454], ["O", 0.6625, 0.2317, 0.6531], ["O", 0.1251, 0.1136, 0.4943], ["O", 0.4811, 0.0959, 0.6859], ["Zr", 0.42, 0.1164, 0.6264], ["O", 0.1322, 0.3707, 0.5288], ["O", 0.3126, 0.066, 0.8804], ["O", 0.342, 0.7183, 0.5234], ["O", 0.3546, 0.8675, 0.8008], ["Dy", 0.7417, 0.7354, 0.6977], ["O", 0.8932, 0.6287, 0.7087], ["O", 0.8832, 0.2825, 0.6744], ["Zr", 0.9813, 0.7383, 0.5277], ["Zr", 0.5564, 0.262, 0.8899], ["O", 0.2016, 0.0219, 0.7424], ["O", 0.4024, 0.8722, 0.8816], ["Zr", 0.4487, 0.7256, 0.8491], ["O", 0.6084, 0.6626, 0.8606], ["O", 0.7303, 0.3793, 0.5997], ["Zr", 0.9086, 0.9001, 0.6434], ["Zr", 0.2265, 0.8145, 0.764], ["O", 0.0332, 0.1997, 0.9441], ["O", 0.2694, 0.0573, 0.6502], ["Zr", 0.5075, 0.2957, 0.5174], ["Dy", 0.0622, 0.4953, 0.5789], ["O", 0.3002, 0.48, 0.6935], ["Zr", 0.9079, 0.5088, 0.9221], ["O", 0.1947, 0.6642, 0.7952]]}, "structure_after_r2scan": {"lattice_angstrom": [[11.782, 0.0, 0.0], [0.0, 11.782, 0.0], [0.0, 0.0, 32.129]], "sites_fractional": [["Ga", 0.0203, 0.0018, 0.4617], ["In", 0.2474, 0.312, 0.4759], ["Ga", 0.9679, 0.5088, 0.4549], ["In", 0.2937, 0.7738, 0.466], ["Ga", 0.4729, 0.024, 0.4526], ["In", 0.7856, 0.2647, 0.4662], ["Ga", 0.5025, 0.497, 0.4463], ["In", 0.7049, 0.7098, 0.4578], ["As", 0.1066, 0.383, 0.4174], ["As", 0.364, 0.1566, 0.4115], ["As", 0.1269, 0.8657, 0.4174], ["As", 0.3815, 0.6327, 0.41], ["As", 0.624, 0.3576, 0.4116], ["As", 0.8915, 0.1229, 0.4151], ["As", 0.6037, 0.8793, 0.4175], ["As", 0.8633, 0.6314, 0.4076], ["Ga", 0.0009, 0.2481, 0.3679], ["In", 0.2517, 0.0027, 0.3691], ["Ga", 0.0009, 0.752, 0.3682], ["In", 0.2451, 0.499, 0.3677], ["Ga", 0.4981, 0.2477, 0.3655], ["In", 0.7484, 0.9987, 0.3695], ["Ga", 0.5012, 0.7544, 0.3661], ["In", 0.7424, 0.4917, 0.3646], ["As", 0.1151, 0.125, 0.3209], ["As", 0.385, 0.375, 0.3209], ["As", 0.1151, 0.625, 0.3209], ["As", 0.385, 0.875, 0.3209], ["As", 0.6151, 0.125, 0.3209], ["As", 0.885, 0.375, 0.3209], ["As", 0.6151, 0.625, 0.3209], ["As", 0.885, 0.875, 0.3209], ["Ga", 0.0, 0.0, 0.275], ["In", 0.25, 0.25, 0.275], ["Ga", 0.0, 0.5, 0.275], ["In", 0.25, 0.75, 0.275], ["Ga", 0.5, 0.0, 0.275], ["In", 0.75, 0.25, 0.275], ["Ga", 0.5, 0.5, 0.275], ["In", 0.75, 0.75, 0.275], ["As", 0.1151, 0.375, 0.2292], ["As", 0.385, 0.125, 0.2292], ["As", 0.1151, 0.875, 0.2292], ["As", 0.385, 0.625, 0.2292], ["As", 0.6151, 0.375, 0.2292], ["As", 0.885, 0.125, 0.2292], ["As", 0.6151, 0.875, 0.2292], ["As", 0.885, 0.625, 0.2292], ["Ga", 0.0, 0.25, 0.1833], ["In", 0.25, 0.0, 0.1833], ["Ga", 0.0, 0.75, 0.1833], ["In", 0.25, 0.5, 0.1833], ["Ga", 0.5, 0.25, 0.1833], ["In", 0.75, 0.0, 0.1833], ["Ga", 0.5, 0.75, 0.1833], ["In", 0.75, 0.5, 0.1833], ["As", 0.1151, 0.125, 0.1375], ["As", 0.385, 0.375, 0.1375], ["As", 0.1151, 0.625, 0.1375], ["As", 0.385, 0.875, 0.1375], ["As", 0.6151, 0.125, 0.1375], ["As", 0.885, 0.375, 0.1375], ["As", 0.6151, 0.625, 0.1375], ["As", 0.885, 0.875, 0.1375], ["Ga", 0.005, 0.9979, 0.093], ["In", 0.2497, 0.2463, 0.0912], ["Ga", 0.0003, 0.5019, 0.0923], ["In", 0.25, 0.7474, 0.0913], ["Ga", 0.5063, 0.9972, 0.0898], ["In", 0.7521, 0.2438, 0.0906], ["Ga", 0.506, 0.4979, 0.0911], ["In", 0.7427, 0.7535, 0.0894], ["As", 0.1077, 0.3683, 0.0443], ["As", 0.3901, 0.1239, 0.0456], ["As", 0.1048, 0.8659, 0.0461], ["As", 0.3955, 0.6301, 0.0454], ["As", 0.6071, 0.3612, 0.0432], ["As", 0.8978, 0.1227, 0.0463], ["As", 0.6079, 0.8728, 0.0363], ["As", 0.8894, 0.6304, 0.0475], ["Ga", 0.9883, 0.2558, 0.9935], ["In", 0.264, 0.9762, 0.0084], ["Ga", 0.9794, 0.7609, 0.9915], ["In", 0.2734, 0.4758, 0.0109], ["Ga", 0.475, 0.2544, 0.993], ["In", 0.7748, 0.9874, 0.9998], ["Ga", 0.4664, 0.7575, 0.9866], ["In", 0.776, 0.4698, 0.0116], ["O", 0.9231, 0.7634, 0.8705], ["O", 0.7161, 0.774, 0.6312], ["O", 0.033, 0.6279, 0.4843], ["O", 0.8711, 0.4174, 0.4876], ["Dy", 0.6788, 0.0514, 0.7968], ["Zr", 0.9591, 0.895, 0.9067], ["O", 0.8663, 0.0256, 0.8879], ["O", 0.5015, 0.6824, 0.6776], ["Dy", 0.7653, 0.362, 0.8362], ["O", 0.8928, 0.1421, 0.5092], ["O", 0.9473, 0.7135, 0.6418], ["O", 0.5017, 0.9953, 0.7713], ["O", 0.5608, 0.8335, 0.8233], ["O", 0.3662, 0.3582, 0.9749], ["O", 0.0044, 0.5014, 0.8146], ["Zr", 0.3607, 0.5876, 0.6631], ["O", 0.7762, 0.5203, 0.8796], ["O", 0.1733, 0.1358, 0.5718], ["Zr", 0.2503, 0.9003, 0.9128], ["O", 0.4123, 0.4059, 0.4825], ["O", 0.0976, 0.8104, 0.9487], ["O", 0.9237, 0.324, 0.573], ["Zr", 0.784, 0.4405, 0.5472], ["Zr", 0.3487, 0.4244, 0.9126], ["O", 0.3594, 0.6034, 0.5996], ["Zr", 0.0454, 0.6779, 0.8331], ["O", 0.4403, 0.6435, 0.7895], ["Zr", 0.8093, 0.2094, 0.6169], ["O", 0.0779, 0.4994, 0.7295], ["O", 0.8003, 0.0253, 0.6446], ["Zr", 0.851, 0.9966, 0.5446], ["O", 0.7305, 0.1105, 0.5693], ["O", 0.9269, 0.3438, 0.8808], ["O", 0.7014, 0.0965, 0.7304], ["O", 0.8828, 0.8695, 0.9658], ["O", 0.3431, 0.8464, 0.9689], ["O", 0.7591, 0.2232, 0.7903], ["O", 0.6536, 0.6882, 0.7575], ["O", 0.0945, 0.2384, 0.6531], ["O", 0.5673, 0.3567, 0.8289], ["O", 0.3084, 0.0917, 0.8014], ["O", 0.5532, 0.1017, 0.4962], ["Zr", 0.1181, 0.1169, 0.7796], ["O", 0.3694, 0.5627, 0.8776], ["Zr", 0.2473, 0.5072, 0.7558], ["O", 0.9556, 0.0981, 0.5883], ["O", 0.6964, 0.909, 0.5386], ["O", 0.3409, 0.8668, 0.7152], ["O", 0.341, 0.1976, 0.5117], ["O", 0.7194, 0.247, 0.8869], ["O", 0.0451, 0.4752, 0.6476], ["O", 0.2205, 0.3915, 0.8089], ["Zr", 0.0903, 0.3752, 0.8508], ["O", 0.6759, 0.5722, 0.5619], ["O", 0.6191, 0.3676, 0.7306], ["Dy", 0.3779, 0.2837, 0.8071], ["O", 0.5304, 0.4154, 0.9162], ["O", 0.5419, 0.1007, 0.8467], ["O", 0.1041, 0.1974, 0.8425], ["Dy", 0.7296, 0.7276, 0.819], ["O", 0.1078, 0.6577, 0.566], ["O", 0.1838, 0.3389, 0.9022], ["O", 0.56, 0.9831, 0.6191], ["O", 0.2498, 0.5437, 0.9511], ["O", 0.9831, 0.6216, 0.9571], ["O", 0.6728, 0.325, 0.5128], ["Zr", 0.5241, 0.8104, 0.6362], ["Zr", 0.0241, 0.3407, 0.6963], ["O", 0.7878, 0.8972, 0.7944], ["O", 0.7575, 0.5106, 0.7934], ["Zr", 0.107, 0.0951, 0.6266], ["O", 0.0538, 0.5425, 0.8865], ["O", 0.36, 0.2145, 0.7408], ["O", 0.079, 0.8311, 0.7994], ["Zr", 0.2661, 0.0304, 0.5273], ["Zr", 0.6494, 0.0337, 0.6766], ["O", 0.3795, 0.2811, 0.8767], ["O", 0.0984, 0.9842, 0.8915], ["O", 0.5345, 0.6765, 0.9454], ["Zr", 0.2544, 0.7374, 0.5777], ["O", 0.4099, 0.2547, 0.6407], ["Zr", 0.218, 0.8637, 0.6713], ["Zr", 0.7204, 0.7415, 0.5683], ["Zr", 0.7517, 0.2658, 0.7283], ["O", 0.1988, 0.8864, 0.5516], ["O", 0.4951, 0.463, 0.6523], ["O", 0.8834, 0.8454, 0.5782], ["O", 0.0953, 0.2452, 0.7423], ["O", 0.9747, 0.0348, 0.773], ["O", 0.3526, 0.8329, 0.6271], ["O", 0.5483, 0.755, 0.5759], ["Dy", 0.4404, 0.3389, 0.7032], ["O", 0.5239, 0.1867, 0.9462], ["O", 0.0985, 0.7861, 0.7143], ["O", 0.2889, 0.6526, 0.7239], ["Zr", 0.0462, 0.6281, 0.6784], ["Zr", 0.5797, 0.032, 0.5541], ["O", 0.4047, 0.4292, 0.7636], ["O", 0.9553, 0.9071, 0.5029], ["O", 0.4913, 0.4061, 0.5613], ["Zr", 0.1738, 0.149, 0.9027], ["Zr", 0.4172, 0.9787, 0.8353], ["O", 0.9063, 0.565, 0.5582], ["O", 0.8555, 0.8501, 0.7059], ["Zr", 0.0331, 0.2073, 0.5384], ["O", 0.059, 0.9365, 0.6485], ["O", 0.2288, 0.0504, 0.9519], ["Zr", 0.1351, 0.6461, 0.9269], ["O", 0.8902, 0.3674, 0.741], ["Zr", 0.9341, 0.8735, 0.7635], ["O", 0.5223, 0.1932, 0.575], ["Zr", 0.6187, 0.5588, 0.9135], ["Zr", 0.5508, 0.3396, 0.6145], ["Zr", 0.9065, 0.528, 0.7635], ["O", 0.8051, 0.7183, 0.5117], ["O", 0.5779, 0.5992, 0.4816], ["O", 0.1721, 0.7459, 0.8775], ["O", 0.1957, 0.6965, 0.6468], ["O", 0.91, 0.6984, 0.7885], ["Zr", 0.8592, 0.1773, 0.9141], ["O", 0.3565, 0.9422, 0.481], ["Zr", 0.3622, 0.0477, 0.7382], ["Dy", 0.5006, 0.8002, 0.7534], ["O", 0.6052, 0.8705, 0.6938], ["Dy", 0.569, 0.5036, 0.7836], ["O", 0.4008, 0.017, 0.5664], ["O", 0.7498, 0.5439, 0.9546], ["O", 0.779, 0.127, 0.9616], ["O", 0.8913, 0.3682, 0.9701], ["Dy", 0.4852, 0.5888, 0.5449], ["O", 0.6535, 0.2073, 0.6529], ["O", 0.1181, 0.0966, 0.4935], ["O", 0.4713, 0.067, 0.6856], ["Zr", 0.4104, 0.0927, 0.6266], ["O", 0.1232, 0.3502, 0.5278], ["O", 0.303, 0.043, 0.8794], ["O", 0.3349, 0.6979, 0.5229], ["O", 0.3435, 0.8445, 0.8002], ["Dy", 0.7319, 0.7093, 0.6968], ["O", 0.8834, 0.6038, 0.7081], ["O", 0.8717, 0.2596, 0.6742], ["Zr", 0.9751, 0.7211, 0.5283], ["Zr", 0.5477, 0.2385, 0.8893], ["O", 0.1918, 0.0012, 0.74], ["O", 0.3901, 0.8477, 0.8806], ["Zr", 0.4355, 0.7031, 0.8467], ["O", 0.5929, 0.6269, 0.8547], ["O", 0.7217, 0.3568, 0.5994], ["Zr", 0.8985, 0.8746, 0.6433], ["Zr", 0.2175, 0.786, 0.7637], ["O", 0.0256, 0.1846, 0.9426], ["O", 0.2588, 0.0344, 0.6497], ["Zr", 0.4989, 0.2778, 0.5179], ["Dy", 0.0548, 0.4743, 0.5787], ["O", 0.2907, 0.4527, 0.6934], ["Zr", 0.8969, 0.4917, 0.9211], ["O", 0.1853, 0.6377, 0.7953]]}, "definitions": "The barrier for holes is the channel's valence edge less the insulator's, and that for electrons is the insulator's conduction edge less the channel's. By our own rule, the glass's valence edge passes over one filled level for every 20 anions, which in oxides usually puts it 0.2 to 0.7 eV under the highest, and with nitrogen can put it further. Its conduction edge passes over up to as many empty levels that are spread over fewer than ten atoms.", "run_times": ["r²SCAN and HSE06 on the channel's crystal in our DFT code (8 atoms): 279 s on 16 vCPUs (AMD EPYC).", "melt, quench and vibrations of the glass with PET-MAD, 6 runs (87 atoms): 857 to 2,019 s each on 4 vCPUs (AMD EPYC, Intel Xeon).", "r²SCAN relaxation of the glass in our DFT code, 6 runs (87 atoms): 115 to 360 s each on 16 vCPUs (AMD EPYC, Intel Xeon).", "levels of the glass in our DFT code, once with HSE06 and twice with dielectric-dependent PBE0, 6 runs (87 atoms): 137 to 393 s each on 16 vCPUs (AMD EPYC, Intel Xeon).", "melt and quench of the insulator on the channel with PET-MAD, 10 runs (245 atoms): 745 to 2,674 s each on 16 vCPUs (AMD EPYC, Intel Xeon).", "r²SCAN relaxation of the stack in our DFT code, 10 runs (245 atoms): 249 to 800 s each on 16 vCPUs (AMD EPYC, Intel Xeon)."]}